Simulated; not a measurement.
{"formula": "BaMnAsO6", "space_group": "P312", "property": "lattice thermal conductivity", "of": {"temperature_K": 600}, "method": {"name": "the phonons' Boltzmann equation with three-phonon, four-phonon and isotope scattering but none by electrons or spins, and wave-like tunnelling between branches, on forces from r²SCAN+U", "program": "The DFT code, phono3py 4.13 and FourPhonon 1.3, with our own scripts for the force constants", "known_error": "In our test on six metals, against the lattice's part in published calculations that have the electrons' scattering, three came within 15% and three were about 2 to 4 times too high, and four carbides and nitrides that we checked for their high values were 4 to 9 times too high."}, "notes": ["The crystal is taken as perfectly ordered, and any mixing of its elements on one kind of site, as in a solid solution, would usually lower the conductivity, and greatly if their masses differ widely.", "The conductivity is a mean over directions, for the perfect lattice as it is at 0 K, whether or not that survives to this temperature.", "The force constants were fitted to the forces in 158 randomly displaced supercells, without the long-range forces of Born charges, which need a gap.", "The forces are those of the ferromagnetic state that was calculated, at 0 K. Heat that the spins carry is left out, and so is their scattering of phonons. That scattering would lower the lattice's part, above all where the spins are disordered.", "The strongest bonds set the cubic forces' share, which says little of a loosely held atom.", "The carriers' medians are weighted by the heat that each mode carries, and that of the free path needn't be the product of the other two. These medians follow whichever modes still carry the heat, so more scattering can raise them.", "Branches are counted from the lowest at each wavevector.", "The phonons' mesh has 1,089 wavevectors, and a listed mode's share of the heat is that of all its equivalent wavevectors together. The modes nearest Γ also stand for the longer waves that the mesh misses, so their shares, and those of the lowest frequencies, depend on the mesh.", "Tunnelling between branches is in the conductivity, and is left out of the shares of the heat and of the medians.", "The heat capacity and the diffusivity too are the vibrations' alone.", "The supercells' electrons are smeared by 0.2 eV, which weakens any anomaly that comes from the Fermi surface.", "Wavevectors q are in the reciprocal axes of the conventional cell.", "The remaining notes are on the crystal's structure and ground state.", "r²SCAN+U can choose the wrong magnetic order, or give one to a crystal that really has none."], "caution": "Some of these results are doubtful; see the notes after them.", "structure": {"cell": {"a": 4.936, "c": 5.832}, "sites": [["Ba", "1a", 0, 0, 0], ["Mn", "1d", "1/3", "2/3", 0.5], ["As", "1f", "2/3", "1/3", 0.5], ["O", "6l", 0.394, 0.0072, 0.3193]], "relaxed_in": "r²SCAN+U (U = 1.7 eV on Mn)", "starting_structure": "a calculated one from the Alexandria database"}, "values": {"conductivity_W_per_m_K": 2.3, "conductivity_by_axis_W_per_m_K": {"a": 2.6, "b": 2.6, "c": 1.6}, "isotopically_pure_conductivity_W_per_m_K": 2.3, "conductivity_in_100_nm_grains_W_per_m_K": 2.0, "conductivity_by_axis_within_one_100_nm_grain_W_per_m_K": {"a": 2.4, "b": 2.4, "c": 1.3}, "frequency_below_which_heat_is_carried_in_100_nm_grains_cm-1": {"50%": 66, "90%": 192}, "percent_of_heat_by_the_lowest_three_branches_in_100_nm_grains": 71, "lattice_thermal_diffusivity_mm2_per_s": 0.82, "isochoric_heat_capacity_MJ_per_m3_K": 2.79, "heat_carriers": {"median_free_path_nm": 8.0, "median_speed_km_per_s": 2.7, "median_lifetime_ps": 3.5, "percent_of_heat_capacity_that_carries_half_the_heat": 1.7}, "frequency_below_which_heat_is_carried_cm-1": {"50%": 61, "90%": 168}, "percent_of_heat_by_frequency_cm-1": {"0 to 50": 34, "50 to 100": 42, "100 to 150": 11, "150 to 200": 6, "200 to 250": 2, "250 to 300": 0, "over 300": 5}, "percent_of_heat_by_branch": {"1": 24, "2": 24, "3": 26, "4": 3, "5": 5, "6": 7, "7 to 27": 10}, "modes_that_carry_the_most_heat": [{"branch": 3, "at": "q = (1/11, 0, 0)", "equivalent_wavevectors": 6, "frequency_cm-1": 44, "speed_km_per_s": 5.5, "lifetime_ps": 11, "percent_of_heat": 6.0}, {"branch": 2, "at": "q = (1/11, 0, 1/9)", "equivalent_wavevectors": 12, "frequency_cm-1": 30, "speed_km_per_s": 3.1, "lifetime_ps": 17, "percent_of_heat": 4.9}, {"branch": 3, "at": "q = (1/11, 0, 1/9)", "equivalent_wavevectors": 12, "frequency_cm-1": 52, "speed_km_per_s": 5.2, "lifetime_ps": 5.9, "percent_of_heat": 4.8}, {"branch": 3, "at": "q = (0, 0, 1/9)", "equivalent_wavevectors": 2, "frequency_cm-1": 34, "speed_km_per_s": 5.1, "lifetime_ps": 26, "percent_of_heat": 3.9}, {"branch": 1, "at": "q = (1/11, 0, 1/9)", "equivalent_wavevectors": 12, "frequency_cm-1": 25, "speed_km_per_s": 3.5, "lifetime_ps": 7.6, "percent_of_heat": 2.7}, {"branch": 2, "at": "q = (1/11, 0, 0)", "equivalent_wavevectors": 6, "frequency_cm-1": 25, "speed_km_per_s": 3.5, "lifetime_ps": 6.5, "percent_of_heat": 1.4}, {"branch": 3, "at": "q = (1/11, 0, 2/9)", "equivalent_wavevectors": 12, "frequency_cm-1": 71, "speed_km_per_s": 3.8, "lifetime_ps": 3.7, "percent_of_heat": 1.3}, {"branch": 2, "at": "q = (2/11, 0, 1/9)", "equivalent_wavevectors": 12, "frequency_cm-1": 49, "speed_km_per_s": 3.2, "lifetime_ps": 4.7, "percent_of_heat": 1.1}], "heat_capacity_weighted_anharmonic_linewidth_percent_of_frequency": 5.2, "cubic_forces_at_classical_thermal_displacements_percent_of_harmonic": 24, "four_phonon_percent_of_heat_carrying_phonons_scattering": 10, "tunnelling_percent_of_conductivity": 17}, "ground_state": {"method": "r²SCAN+U", "program": "dft", "energy_above_hull_meV_per_atom": 121, "magnetic_order": "ferromagnetic"}, "notes_on_the_results": {"notes": ["In r²SCAN+U the crystal has no gap, or one of under 0.1 eV. Heat that electrons carry, which is most of a good metal's, is left out, and so is their scattering of phonons. In our test, InAs, InSb and black phosphorus, whose calculated gaps are under 0.1 eV, came within 13% of their measured conductivities. Cu, TiC and θ-TaN came within 15% of the lattice's part in published calculations that have that scattering, but W was 4 times as high. Al was about 2 to 3.5 times as high as published even without it. TiN, HfN, TaC and NbC, which were checked for their high values, were 4 to 9 times as high as published lattice parts.", "The conductivity would be 10% higher without four-phonon scattering, and unchanged in the relaxation-time approximation.", "Our own correction for the longest sound waves, which phono3py's mesh samples poorly, gives 9% of the conductivity.", "The grains' walls are taken to scatter every phonon. The conductivity in grains includes 0.38 W/(m K) of tunnelling, which was calculated again with the walls' scattering added to the modes' widths. The values by axis within one grain include tunnelling.", "Tunnelling isn't calculated again for the mean values without four-phonon scattering and with one isotope of each element, but is held at 0.38 W/(m K).", "By the fitted force constants, the lowest optical mode at Γ is 93 cm⁻¹, moving the atoms mostly perpendicular to c, with 62% of its kinetic energy on Ba, 18% on O and 13% on As; and the lowest mode of the waves that double the cell, at L, is 46 cm⁻¹, moving the atoms mostly perpendicular to c, with 36% of its kinetic energy on Ba, 33% on O, 18% on As and 13% on Mn. A mode can be low because its atoms are heavy, so these shares needn't show which atom is held most loosely.", "At 600 K its phonons are strongly damped. Heat then also shifts their frequencies, which is left out, and can change the value by a third or more.", "A separate calculation of its harmonic spectrum, by frozen waves, found no imaginary mode at its own wavevectors.", "The remaining notes are on the crystal's structure and ground state.", "The Mn ions lie on a symmetry axis and, by a rough count from the net moment, may have their d level partly filled, and no run started from a Jahn–Teller distortion that alternates from ion to ion. So r²SCAN+U could have missed a gap that needs such a distortion, or an order of the orbitals or charges.", "The crystal comes out as a metal with its U, which suits insulators: a U favours moments, and an order of charges or orbitals that would open a gap can be missed."]}, "run_times": {"this_property": ["Drawing of randomly displaced supercells: 2 s on 4 vCPUs (AMD EPYC).", "r²SCAN+U single point, 162 runs (spin-polarised): from 17 s (27 atoms, 45 k-points) to 1.8 min (45 atoms, 48 k-points) on 16 vCPUs, summing to 1.7 h.", "phono3py and FourPhonon, phonon Boltzmann transport with three-phonon scattering and randomly sampled four-phonon processes, after a fit of force constants to given forces (9 atoms, 1,089 three-phonon q-points): 5.0 min on 16 vCPUs (Intel Xeon).", "Together these used 29 vCPU-hours."]}}